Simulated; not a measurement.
{"formula": "MgAu2In2", "space_group": "Pmmn", "property": "relaxed structure and formation energy", "method": {"name": "r²SCAN", "program": "our DFT code", "known_error": "On alloys and other crystals with few anions or none in our tests, it missed measured formation enthalpies by 0.05 eV per atom and volumes by 1.5% on average. Its competing phases and elements may have used any of our builds. Put on one zero, their energies agreed within 0.13 meV per atom in nine of ten, but about one magnetic run in fifty ended in another state."}, "notes": ["A learned potential took the relaxation's first steps, and DFT finished it. No distortion of lower symmetry was looked for, except any that an order of spins or orbitals brings, so the crystal may be unstable against one.", "The values with spin–orbit coupling rest on a further run, with no atom moved. All the others leave it out. In our tests on six compounds, our DFT code and VASP differed by 0.01 eV per atom on average in the coupling's effect on the formation energy.", "The hull is built from a list of measured and predicted phases of these elements, in the same method. Most of those were relaxed by a learned potential and then loosely by DFT, which in a few left the potential's cell as it was.", "In our tests the cohesive energies of 22 transition metals missed by 0.4 eV per atom on average, and a compound carries its elements' errors in proportion.", "The states at the Fermi level are averaged over about 0.1 eV.", "A label such as Au1 counts that element's sites, in the structure's order.", "The formation energy is relative to hcp Mg, fcc Au and tetragonal In."], "values": {"formation_energy_eV_per_atom": -0.412, "energy_above_hull_meV_per_atom": 19, "cohesive_energy_eV_per_atom": 3.08, "band_gap_eV": 0.0, "states_at_fermi_level_per_eV_per_atom": 0.27, "unenhanced_sommerfeld_coefficient_mJ_per_K2_per_mol_of_atoms": 0.64, "density_g_per_cm3": 10.14, "volume_Å3_per_atom": 21.22, "magnetic_order": "none", "formation_energy_with_spin_orbit_eV_per_atom": -0.425, "band_gap_with_spin_orbit_eV": 0.0, "states_at_fermi_level_with_spin_orbit_per_eV_per_atom": 0.27, "dimensions_of_bonding": 3, "is_polar": false, "nearest_neighbours_Å": {"Au–In": 2.8, "Mg–Au": 2.81}, "neighbours": {"Mg": "6 Au (2 at 2.81, 2 at 2.82 and 2 at 2.93 Å) and 6 In (1 at 3.15, 4 at 3.31 and 1 at 3.35 Å)", "Au1": "4 Mg (2 at 2.81 and 2 at 2.93 Å), 4 In (2 at 2.83 and 2 at 2.96 Å) and 5 Au (4 at 3.32 and 1 at 3.35 Å)", "Au2": "6 In (2 at 2.80, 2 at 2.81 and 2 at 2.86 Å) and 2 Mg at 2.82 Å", "In1": "4 Au (2 at 2.81 and 2 at 2.86 Å), 1 Mg at 3.15 Å and 5 In (1 at 3.17 and 4 at 3.31 Å)", "In2": "6 Au (2 at 2.80, 2 at 2.83 and 2 at 2.96 Å), 1 In at 3.17 Å and 5 Mg (4 at 3.31 and 1 at 3.35 Å)"}, "lowest_mixture_of_other_formulas": [{"formula": "AuIn2", "space_group": "Fm-3m", "share_of_atoms": 0.6, "formation_energy_eV_per_atom": -0.312, "structure_is_from": "the Materials Project"}, {"formula": "MgAu", "space_group": "Pm-3m", "share_of_atoms": 0.4, "formation_energy_eV_per_atom": -0.61, "structure_is_from": "the Materials Project"}], "energy_above_that_mixture_meV_per_atom": 19}, "structure": {"origin_choice": 2, "cell": {"a": 4.679, "b": 4.693, "c": 9.665}, "sites": [["Mg", "2a", 0.25, 0.25, 0.1713], ["Au", "2b", 0.25, 0.75, 0.0117], ["Au", "2b", 0.25, 0.75, 0.6653], ["In", "2a", 0.25, 0.25, 0.4967], ["In", "2a", 0.25, 0.25, 0.8242]], "relaxed_in": "r²SCAN", "before_relaxation": {"source": "a calculated one from the Alexandria database", "space_group": "Pmmn", "origin_choice": 2, "cell": {"a": 4.673, "b": 4.69, "c": 10.03}, "sites": [["Mg", "2a", 0.25, 0.25, 0.1712], ["Au", "2b", 0.25, 0.75, 0.0131], ["Au", "2b", 0.25, 0.75, 0.6672], ["In", "2a", 0.25, 0.25, 0.4955], ["In", "2a", 0.25, 0.25, 0.8224]]}}, "notes_on_the_results": {"notes": ["Learned potentials relaxed some other structures of this formula and put them higher, and DFT didn't calculate them. The nearest is in space group Pnma, and is estimated to lie about 110 meV per atom higher.", "The relaxed crystal is itself among the listed phases, one from Alexandria.", "No lower state came from starting with parallel spins."]}, "run_times": {"relaxation_and_ground_state": ["The learned potential PET-MAD, first guess at the structure, which DFT may not use (10 atoms): 14 s on 4 vCPUs (AMD EPYC).", "Our DFT code, r²SCAN single point, 5 runs (10 atoms): from 9 s (168 k-points, light settings) to 32 s (432 k-points) on 4 vCPUs (AMD EPYC), summing to 98 s.", "Our DFT code, r²SCAN relaxation, 2 runs (10 atoms, 5 steps): 9 s (180 k-points) and 17 s (432 k-points) on 16 vCPUs (AMD EPYC).", "Our DFT code, r²SCAN single point with band energies (10 atoms, 196 k-points, bands at 207 k-points): 10 s on 16 vCPUs (AMD EPYC).", "Our DFT code, r²SCAN single point with density of states (10 atoms, 108 k-points, 864-point k-mesh for the density of states): 14 s on 16 vCPUs (AMD EPYC).", "Our DFT code, r²SCAN+SOC single point with density of states (10 atoms, 108 k-points, 864-point k-mesh for the density of states): 31 s on 16 vCPUs (AMD EPYC).", "Together these used 29 vCPU-minutes."]}}